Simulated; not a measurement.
{"formula": "Sc6IrP2", "space_group": "P-62m", "property": "magnetic moments under pressure", "method": {"name": "r²SCAN, from cells of slightly less and more volume with the shape and atoms relaxed, at 0 K", "program": "dft", "known_error": "In our tests of r²SCAN on three strongly magnetic metals, the net moment's fall with pressure was within 12% of the measured one in two of them, but three times too small in YFe₂, and in 29 crystals whose d ln m/d ln V was 1 or more, another meta-GGA found no magnetic order in half, and typically differed by a factor of two in the rest."}, "notes": ["The values leave out spin–orbit coupling.", "The remaining notes are on the crystal's structure and ground state.", "r²SCAN can give a metal moments that are too large, or that the real one lacks, and can choose the wrong order."], "values": {"log_moment_slope_with_log_volume": 0.34, "hydrostatic_bulk_modulus_GPa": 97.0}, "structure": {"cell": {"a": 7.227, "c": 3.856}, "sites": [["Sc", "3f", 0.4101, 0, 0], ["Sc", "3g", 0.7458, 0, 0.5], ["Ir", "1a", 0, 0, 0], ["P", "2d", "1/3", "2/3", 0.5]], "relaxed_in": "r²SCAN", "starting_structure": "a calculated one from the Alexandria database"}, "ground_state": {"method": "r²SCAN", "program": "dft", "energy_above_hull_meV_per_atom": 72, "magnetic_order": "ferromagnetic"}, "notes_on_the_results": {"notes": ["With 2% less and more volume (steps of 0.02 in ln V), and the shape and atoms relaxed, in the same magnetic order, the pressure changes by +2.01 and −1.86 GPa, which is a bulk modulus of 97.0 GPa. Each 1% of volume changes a by 0.30% and c by 0.41%.", "The integral of the spin density's size, which is 0.44 μB per atom, changes by −0.71% when squeezed and by +0.63% when stretched, so d ln m/d ln V is 0.34. The net moment changes by −0.014 and +0.010 μB per formula unit."]}, "run_times": {"this_property": ["r²SCAN relaxation in a fixed cell, 5 runs (9 atoms, 637 k-points, spin-polarised): from 18 s (1 step) to 48 s (4 steps) on 16 vCPUs (Intel Xeon), summing to 3.1 min."]}}